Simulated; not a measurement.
{"formula": "KTl3Cr2O8", "space_group": "P-3m1", "property": "Bader charges", "method": {"name": "r²SCAN, with Bader's analysis of the density", "program": "our DFT code", "known_error": "In our tests on over 100 crystals, our DFT code's and VASP's mean charges of an element differed by 0.01 e in the median, and by about 0.3 e at most, in perchlorates, where our DFT code's match a calculation with all the electrons."}, "notes": ["Sites are numbered by element in the order of the structure's list, and are given only where an element's atoms differ by 0.05 e or more.", "A Bader charge is not an oxidation state: in a salt it's usually smaller, and in an alloy it also counts how the atoms share the space.", "Our own script averages the atoms' charges, and gives any maximum of the density on a bond between two like atoms of a non-metal or metalloid to those atoms.", "The values leave out spin–orbit coupling.", "The remaining notes are on the crystal's structure and ground state.", "In a chromate or an alkali metal's vanadate, the gap in r²SCAN can be too wide, as four were by 15 to 23% in our tests.", "With spin–orbit coupling a gap in r²SCAN is usually too narrow, so it needn't be nearer the real one than the gap without."], "values": {"mean_charges_e": {"K": 0.87, "Tl": 0.85, "Cr": 2.17, "O": -0.97}, "charges_of_unlike_sites_e": {"Tl1": 0.9, "Tl2": 0.82}, "mean_basin_volumes_Å3": {"K": 18.6, "Tl": 28.8, "Cr": 7.1, "O": 16.2}}, "structure": {"cell": {"a": 5.956, "c": 8.094}, "sites": [["K", "1a", 0, 0, 0], ["Tl", "1b", 0, 0, 0.5], ["Tl", "2d", "1/3", "2/3", 0.1909], ["Cr", "2d", "1/3", "2/3", 0.695], ["O", "2d", "1/3", "2/3", 0.4926], ["O", "6i", 0.1832, 0.8168, 0.7639]], "relaxed_in": "r²SCAN", "starting_structure": "a calculated one from the Alexandria database"}, "ground_state": {"method": "r²SCAN", "program": "our DFT code", "energy_above_hull_meV_per_atom": 3, "magnetic_order": "none"}, "run_times": {"this_property": ["Our DFT code, r²SCAN single point with Bader charges (14 atoms, 240 k-points): 24 s on 4 vCPUs (Intel Xeon)."]}}